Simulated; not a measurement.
{"formula": "LaY2Mg3Pt3", "space_group": "Amm2", "property": "Bader charges", "method": {"name": "r²SCAN, with Bader's analysis of the density", "program": "our DFT code", "known_error": "In our tests on over 100 crystals, our DFT code's and VASP's mean charges of an element differed by 0.01 e in the median, and by about 0.3 e at most, in perchlorates, where our DFT code's match a calculation with all the electrons."}, "notes": ["Sites are numbered by element in the order of the structure's list, and are given only where an element's atoms differ by 0.05 e or more.", "A Bader charge is not an oxidation state: in a salt it's usually smaller, and in an alloy it also counts how the atoms share the space.", "Our own script averages the atoms' charges, and gives any maximum of the density on a bond between two like atoms of a non-metal or metalloid to those atoms.", "Electrons between the atoms, as in an electride, count as an atom's unless the density has a maximum there.", "The values leave out spin–orbit coupling."], "structure": {"cell": {"a": 4.096, "b": 12.817, "c": 7.533}, "sites": [["La", "2a", 0, 0, 0], ["Y", "4d", 0, 0.2041, 0.3756], ["Mg", "2b", 0.5, 0, 0.3455], ["Mg", "4e", 0.5, 0.1232, 0.6985], ["Pt", "2a", 0, 0, 0.5741], ["Pt", "4e", 0.5, 0.1699, 0.0822]], "relaxed_in": "r²SCAN", "starting_structure": "a calculated one from the Open Quantum Materials Database"}, "values": {"mean_charges_e": {"La": 1.35, "Y": 1.67, "Mg": 1.42, "Pt": -2.98}, "charges_of_unlike_sites_e": {"Pt1": -3.54, "Pt2": -2.71}, "mean_basin_volumes_Å3": {"La": 22.6, "Y": 16.6, "Mg": 7.4, "Pt": 39.9}}, "ground_state": {"method": "r²SCAN", "program": "our DFT code", "energy_above_hull_meV_per_atom": 11, "magnetic_order": "none"}, "run_times": {"this_property": ["Our DFT code, r²SCAN single point with Bader charges (9 atoms, 480 k-points): 35 s on 4 vCPUs (AMD EPYC)."]}}